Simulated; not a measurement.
{"formula": "RbPuGeS4", "space_group": "P-1", "property": "refractive index and optical absorption", "method": {"name": "r²SCAN+rVV10 by independent particles, moved to HSE06's gap, without excitons, local fields, phonons or spin–orbit coupling", "program": "dft", "known_error": "We have no test on magnets, and in our tests on 54 other crystals with direct gaps over 1.2 eV, it missed the refractive index measured below the gap by 3% on average."}, "notes": ["Spin–orbit coupling, which is left out, splits a partly filled f shell, and may change the gap and this spectrum markedly.", "The onsets share the error of HSE06's gap. We have no test on such magnets, and in our tests on four magnetic dioxides of actinides HSE06 missed the measured gap by 0.3 eV on average.", "The remaining notes are on the crystal's structure and ground state.", "A partly filled 5f shell has several states in r²SCAN, and a calculation can end in one that is up to 0.1 eV per atom above the lowest, with another gap and another ranking of the magnetic orders. An order of the 5f electrons can distort a crystal far more here than it really does: in our tests it strained a cubic one by 3.5%.", "r²SCAN puts the filled 5f levels of plutonium too high and the empty ones too low, so the real gap may be much wider than r²SCAN's.", "With spin–orbit coupling a gap in r²SCAN+rVV10 is usually too narrow, so it needn't be nearer the real one than the gap without.", "r²SCAN+rVV10 can choose the wrong magnetic order, or give one to a crystal that really has none."], "caution": "Some of these results are doubtful; see the notes after them.", "structure": {"cell": {"a": 6.583, "b": 6.702, "c": 8.9, "alpha": 89.36, "beta": 71.72, "gamma": 84.15}, "sites": [["Rb", "2i", 0.2376, 0.2517, 0.0602], ["Pu", "2i", 0.2669, 0.2901, 0.5507], ["Ge", "2i", 0.2803, 0.7504, 0.3235], ["S", "2i", 0.0759, 0.7676, 0.171], ["S", "2i", 0.0787, 0.7237, 0.5737], ["S", "2i", 0.4783, 0.5165, 0.7241], ["S", "2i", 0.488, 0.995, 0.3]], "relaxed_in": "r²SCAN+rVV10", "starting_structure": "a calculated one from the Alexandria database"}, "values": {"refractive_index_at_long_wavelengths": 2.12, "electronic_permittivity": 4.47, "refractive_index_at_589_nm": 2.19, "refractive_index_at_589_nm_by_polarisation": {"at 28° from c": 2.11, "at 17° from b": 2.2, "at 5° from a": 2.25}, "birefringence_at_long_wavelengths": 0.118, "birefringence_at_589_nm": 0.147, "abbe_number": 17, "onset_of_direct_absorption_at_1_per_μm_eV": 2.89, "onset_above_band_gap_eV": 0.02, "onset_of_direct_absorption_at_10_per_μm_eV": 4.52, "direct_absorption_at_589_nm_per_μm": 0, "efficiency_of_an_ideal_solar_cell_0.5_μm_thick_by_direct_absorption_percent": 5.7}, "ground_state": {"method": "r²SCAN+rVV10", "program": "dft", "energy_above_hull_meV_per_atom": 0, "magnetic_order": "ferromagnetic", "kind_of_order_is_decided_in_this_method": false}, "notes_on_the_results": {"notes": ["Every transition is moved up by 2.04 eV, which makes the least direct gap 2.88 eV, as in HSE06. That is also its band gap.", "The transition across r²SCAN+rVV10's least direct gap, at Γ, is forbidden or nearly so: its Kane energy 2|p|²/m is under 0.01 eV. The first transition at that point whose mean Kane energy is 1 eV or more lies 2.06 eV higher.", "Some polarisation reaches 1 per μm at 2.88 eV, and at 3.19 eV all of them do, a spread of 0.32 eV. The first polarisation lies at 3° from a and the last at 27° from c, 82° apart.", "Up to 10 eV, the mean ε₂, smoothed by 0.1 eV, has peaks of 0.70 at 3.1 eV and 8.2 at 8.7 eV.", "Sunlight (AM1.5G) offers 2.6 mA/cm² above the band gap of 2.88 eV, of which a film 500 nm thick on a mirror, with no reflection at its front, absorbs 2.4. With only the radiative loss of a perfect absorber with that gap, a film's efficiency would be 5.7%. That is as uncertain as the absorption near the edge.", "The shift exceeds the gap that it corrects, so the strength of the absorption near the edge is uncertain. Where that absorption is strong, the index is uncertain too, even at long wavelengths. In a magnet one shift for all transitions is crude, and those within an ion's own shell, which colour many such crystals, are missing. With Pu, spin–orbit coupling could lower the edge by anything from almost nothing to about 1.2 eV, and no value from this spectrum is corrected for that. If p, d or f levels of Pu form a band edge, spin–orbit coupling mixes them, which can brighten a weak or forbidden transition, though not one that parity forbids, and can shrink the spread between polarisations. r²SCAN+rVV10 misplaces the f levels of Pu, so the transitions from or to them are unreliable.", "The remaining notes are on the crystal's structure and ground state.", "The crystal's relaxation began in space group P2_1/m with 14 atoms in the primitive cell, and didn't keep that symmetry.", "The ground state's moments on plutonium are the spins alone, without the orbital moments that spin–orbit coupling brings. The real moments on plutonium, and their order, may be quite different, or they may vanish.", "The magnetic order is undecided, since an order that lay near or below parallel spins in rougher runs has no final run on this structure."]}, "run_times": {"this_property": ["HSE06 single point with band energies, with its SCF unconverged, 2 runs (14 atoms, 24 k-points, bands at 5 k-points, spin-polarised): 94 s to 3.0 min each on 16 vCPUs.", "PBEsol+U single point, 2 runs (14 atoms, 12 k-points, spin-polarised): 16 to 57 s each on 4 vCPUs (Intel Xeon).", "PBEsol+U search for the lowest filling of the orbitals (14 atoms, 12 k-points, spin-polarised, light settings): 83 s on 4 vCPUs (Intel Xeon).", "HSE06 single point with band energies (14 atoms, 24 k-points, bands at 5 k-points, spin-polarised): 24 min on 16 vCPUs (Intel Xeon).", "r²SCAN+rVV10 single point with independent-particle optics, 2 runs (14 atoms, 120 k-points, spin-polarised): 3.9 min (1 k-point for the optics, 46 empty bands) and 29 min (91 empty bands, k·p interpolation between the k-points) on 16 vCPUs (Intel Xeon).", "Together these used 17 vCPU-hours."]}}